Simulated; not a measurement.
{"formula": "SrLa2Zn2Ga2", "space_group": "R-3m", "property": "plasma frequency and Fermi velocity", "method": {"name": "r²SCAN", "program": "The DFT code and BoltzTraP2 26.3.1", "known_error": "In our tests on 28 metals, its plasma frequencies missed the measured ones by 13% in the median and were mostly too high, most of all in the magnets Fe and FeSn, at 1.7 and 2.6 times the measured."}, "notes": ["BoltzTraP2 interpolated the bands from 144 irreducible k-points. The sums over the Fermi surface are at 300 K, without spin–orbit coupling. The plasma frequency is Drude's, unscreened. All electrons are taken to have one mean free path λ, which isn't calculated. Correlations that make electrons heavier are left out."], "structure": {"cell": {"a": 4.513, "c": 29.617}, "sites": [["Sr", "3a", 0, 0, 0], ["La", "6c", 0, 0, 0.1372], ["Zn", "6c", 0, 0, 0.4124], ["Ga", "6c", 0, 0, 0.2561]], "relaxed_in": "r²SCAN", "starting_structure": "a calculated one from the Alexandria database"}, "values": {"plasma_frequency_eV": 1.77, "rms_fermi_velocity_1e5_m_per_s": 3.89, "resistivity_times_mean_free_path_1e-16_ohm_m2": 63.7, "lowest_plasma_frequency_eV": 1.36, "highest_plasma_frequency_eV": 1.94, "resistivity_times_mean_free_path_along_best_axis_1e-16_ohm_m2": 52.5, "resistivity_times_mean_free_path_along_worst_axis_1e-16_ohm_m2": 111}, "ground_state": {"method": "r²SCAN", "program": "dft", "energy_above_hull_meV_per_atom": 71, "magnetic_order": "none"}, "notes_on_the_results": {"notes": ["The plasma frequency is 1.94 eV in the ab plane and 1.36 along c, with a root mean square of 1.77. On their own k-mesh, these sums have 0.20 states per eV and atom at the Fermi level.", "The resistivity times λ is 52.5 × 10⁻¹⁶ Ω m² in the ab plane and 111 along c, with a harmonic mean of 63.7."]}, "run_times": {"this_property": ["r²SCAN single point with band energies, 2 runs (7 atoms, 338 k-points): 23 s (bands at 50 k-points) and 31 s (bands at 144 k-points) on 4 vCPUs (Intel Xeon).", "r²SCAN single point with band energies (7 atoms, 338 k-points, bands at 320 k-points): 17 s on 16 vCPUs (Intel Xeon).", "BoltzTraP2, band interpolation and Boltzmann transport, 2 runs (7 atoms): 3 s (5 bands, 144 irreducible k-points) and 4 s (3 bands, 50 irreducible k-points) on 4 vCPUs.", "Together these used 8.6 vCPU-minutes."]}}